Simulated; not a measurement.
{"formula": "CsSrTaS4", "space_group": "P2_1/m", "property": "lattice thermal conductivity", "of": {"temperature_K": 300}, "method": {"name": "harmonic phonons by finite displacements in r²SCAN+rVV10", "program": "Our DFT code for the forces and phonopy 4.13 for the interpolation, with our own scripts for the force constants and sums", "known_error": "In our tests of r²SCAN, 11 of 136 crystals with a measured structure had an imaginary mode, and in 7 crystals whose lowest mode was at 20i to 73i cm⁻¹, VASP's lay within 9 cm⁻¹ of it."}, "notes": ["Wavevectors q are in the reciprocal axes of the conventional cell.", "The values leave out spin–orbit coupling.", "The remaining notes are on the crystal's structure and ground state.", "The gap in r²SCAN+rVV10 is typically 20 to 30% too narrow, by our tests."], "caution": "Some of these results are doubtful; see the notes after them.", "values": {"conductivity_W_per_m_K": null}, "structure": {"cell": {"a": 6.946, "b": 6.957, "c": 9.456, "beta": 108.3}, "sites": [["Cs", "2e", 0.2199, 0.25, 0.4344], ["Sr", "2e", 0.2697, 0.25, 0.9524], ["Ta", "2e", 0.7094, 0.25, 0.823], ["S", "2e", 0.9052, 0.25, 0.0643], ["S", "2e", 0.9062, 0.25, 0.6713], ["S", "4f", 0.5038, 0.006, 0.2172]], "relaxed_in": "r²SCAN+rVV10", "starting_structure": "a calculated one from the Alexandria database"}, "ground_state": {"method": "r²SCAN+rVV10", "program": "our DFT code", "energy_above_hull_meV_per_atom": 0, "magnetic_order": "none"}, "notes_on_the_results": {"notes": ["No conductivity was calculated, since the Boltzmann equation needs every phonon to be real.", "There are imaginary modes at 4 of the 8 wavevectors that were calculated. The lowest calculated mode is 40i cm⁻¹ at q = (0, 0, 1/2). It has 59% of its kinetic energy on S and 33% on Sr, and moves the atoms mostly along b. S moves furthest. So the crystal would distort at 0 K, unless zero-point motion prevents it. Heat can make such a structure stable, which harmonic phonons can't show."]}, "run_times": {"this_property": ["Our DFT code, r²SCAN+rVV10 single point (14 atoms, 48 k-points): 32 s on 4 vCPUs (Intel Xeon).", "Our DFT code, r²SCAN+rVV10 single point, 109 runs: from 5 s (14 atoms, 48 k-points) to 58 s (28 atoms, 24 k-points) on 16 vCPUs, summing to 44 min.", "Our DFT code, r²SCAN DFPT permittivity and Born charges with their ground state (14 atoms, 36 k-points, further k-points of its own for the field's response): 70 s on 16 vCPUs (Intel Xeon).", "phonopy, phonon spectrum and thermal properties from given force constants (14 atoms): 3 s on 4 vCPUs (AMD EPYC).", "phonopy, phonon density of states from given force constants (14 atoms): 2 s on 4 vCPUs (AMD EPYC).", "Together these used 12 vCPU-hours."]}}